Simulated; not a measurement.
{"fragment": "CH2CH", "formula": "C2H3", "covered_by": "C*, 4 in the cell, or 3.9 a nm²", "face": "Ir(111)", "about": "Part of a network of reactions for the thermal atomic layer deposition of Ir on itself. The slab was cut from the crystal at rev-vdW-DF2's lattice (a = 3.859 Å), and is 11.1 Å thick, with its lowest 67% of atoms held. In rev-vdW-DF2's tests of this slab with Cl, CO and an adatom, a finer k-mesh than the energies' moved an energy of adsorption by up to 0.02 eV (1.0%), a wider cell (where the site was the same) by 0.05 eV (2.3%), and more held layers by 0.06 eV (2.9%), where the percentages are of those energies' mean size.", "method": "Plane-wave PAW DFT in our DFT code. rev-vdW-DF2 made the structures and vibrations, from starts that learned potentials proposed, and r²SCAN+rVV10, optB88-vdW and RPBE are single points on those structures. optB88-vdW is close kin to rev-vdW-DF2, so their agreement shows little. RPBE has no dispersion, so it binds large fragments too weakly, to the slab and to each other. A star marks what is adsorbed. Energies are electronic, with no zero-point energy unless they say so. PET-MAD ran with D3 dispersion. The slab is Ir96, with its lowest 64 atoms held, in a cell of 1.03 nm² by 27.5 Å, with a dipole correction. Its k-mesh is 2×2 shifted for structures and 3×3 shifted for energies, which are extrapolated from a Gaussian smearing of 0.2 eV. Each energy had a search for lower electronic states. rev-vdW-DF2's also tested for a magnet, and the other methods have spin only where it found one. In a bond or a structure the slab's atoms are marked (s) and the layer's (l), and z is from the slab's highest atom under the layer alone. Atoms count as bonded within 1.22 times the sum of their covalent radii plus 0.1 Å, and hollows of different stacking aren't told apart. Wavenumbers are with the slab held still, so by the reduced mass the stretch of a bond to one of its atoms is too low, by up to about half where that atom is much the lighter. The layer is held still too, so the stretch of a heavy atom's bond to one of its light atoms can be several times too low. The layer's copies are spectators, and whatever the equation names is added to them. Every structure has that same count, which stay whole on the slab but are arranged anew, and its energy is taken against the layer alone, as its own search arranged it, which needn't be the lowest way. What is added can squeeze the spectators into the rest of a small cell, which can cost more than on a wide face at this coverage. Only a metal atom that is added, bare or in a complex, may bond to spectators, and not if one of its ligands is their like. Any other bond to one counts as another species, and so as another step. Whether such a layer would form, or last at a process's temperature, isn't tested here.", "the_layer_alone_in_rev-vdW-DF2": {"copies_by_their_bonds": {"C to 3 Ir": 4}}, "known_errors": ["Against 9 binding energies of H, O and small molecules on Ru, Rh and Ir, derived from measurements, the mean absolute error was 0.33 eV (29% of the mean size) in rev-vdW-DF2, 0.49 (43%) in r²SCAN+rVV10, 0.33 (29%) in optB88-vdW and 0.29 (25%) in RPBE. In rev-vdW-DF2, all of them were too strong. RPBE's error is mostly that of NH₃ and two alkanes, which it binds too weakly or not at all. In rev-vdW-DF2, 7 differences between them of over 0.2 eV (0.61 on average) were 25% off, and 100% had the right sign. So rev-vdW-DF2 missed our pass mark (0.2 eV and 25%, with differences under 50% off and 85% right in sign). Trends between faces are barely tested. No measured case had a halogen, a precursor or a large ligand, or was on Mo or a compound.", "That check is of clean faces. Among spectators only two values were checked, water's binding among O on Ru and CO's barrier to burning among O on Rh (with 0.44 of a layer, against the measured 0.5), and the mean absolute error was 0.18 eV (20% of the mean size) in rev-vdW-DF2, 0.33 (37%) in r²SCAN+rVV10, 0.18 (21%) in optB88-vdW and 0.27 (30%) in RPBE. These are too few for a pass.", "A lower arrangement may exist. A fragment that is no step's reactant has seldom had such a start.", "Of 161 random states and tops on covered faces, a search twice as long from another seed found one lower by over 0.1 eV for 29 (18%), by 1.12 eV at most, and only a higher one for 25. It found one for 1 of the 2 that had none.", "In 14 random cases with no spin in the narrower cells, VASP's r²SCAN+rVV10 gave the saddles' heights over their two ends within 0.008 eV of this program's on average (1.0% of their mean size), and 0.04 eV at worst."], "search": "The learned potential PET-MAD relaxed 56 starts, and then 32 changes to the lowest. Some were set aside, as it bonded to a spectator (5 starts). Another learned potential relaxed the lowest again. DFT relaxed 4 of the proposed structures.", "reaction": "2 CH4(g) → CH2CH* + 2.5 H2(g)", "its_energy_eV": {"covered": {"rev-vdW-DF2": 1.66, "r²SCAN+rVV10": 1.76, "optB88-vdW": 1.73, "RPBE": 2.56, "range": "0.90 eV, 47% of their mean size (0.10 eV without RPBE)", "signs": "agree"}, "clean": {"rev-vdW-DF2": 1.3, "r²SCAN+rVV10": 1.39, "optB88-vdW": 1.36, "RPBE": 2.14}}, "rise_from_the_clean_face_eV": {"rev-vdW-DF2": 0.37, "r²SCAN+rVV10": 0.37, "optB88-vdW": 0.37, "RPBE": 0.42, "range": "0.05 eV, 13% of their mean size (0.00 eV without RPBE)", "signs": "agree"}, "in_rev-vdW-DF2": {"bonded": "C to 2 Ir; C to 1 Ir", "bonded_on_the_clean_face": "C to 2 Ir; C to 1 Ir", "bonds_to_the_slab_Å": {"C1–Ir(s)": [2.09, 2.1], "C3–Ir(s)": [2.12]}, "own_bonds_Å": {"C1–H2": 1.1, "C1–C3": 1.48, "C3–H4": 1.1, "C3–H5": 1.1}, "bader_charge_e": -0.17, "bader_charges_e": {"C1": -0.23, "H2": 0.07, "C3": -0.1, "H4": 0.04, "H5": 0.04}, "work_function_eV": {"the_layer_alone": 5.92, "with_it": 5.54}, "wavenumbers_cm-1": "221 242 351 501 584 669 740 952 994 1057 1116 1386 2941 2958 3001", "to_the_nearest_spectators_Å": ["H4–C(l) 2.99", "H2–C(l) 3.21", "H5–C(l) 3.49"], "structure_Å": "C1 0.00 0.00 1.62; H2 -0.71 -0.37 2.37; C3 1.27 0.65 2.00; H4 1.16 1.62 2.51; H5 1.99 0.01 2.52; Ir(s) 0.37 -1.32 0.03; Ir(s) -0.89 1.02 0.03; Ir(s) 1.83 0.97 -0.03; C(l) 1.78 4.14 1.04; C(l) -3.63 -0.70 1.08; C(l) 3.16 -2.93 1.05"}, "doubts": ["Some of these results are doubtful; see the notes after them."], "notes_on_the_results": {"doubts": ["In rev-vdW-DF2 1 of 4 starts of CH2CH* on the clean face didn't stay as they were. The lowest of those became CH2C* + H*, 0.38 eV below the given state, which may be short-lived."]}, "run_times": ["a search for a fragment's layers with the learned potential PET-MAD (116 atoms): 1,825 s on 16 vCPUs (AMD EPYC).", "anneals by molecular dynamics, and relaxations with a learned potential, and not DFT (100 atoms): 67 s on one shared H100.", "relaxations with a learned potential, and not DFT, 2 runs (100 to 105 atoms): 1 s each on one shared H100.", "rev-vdW-DF2 relaxation of a slab in our DFT code, 9 runs (100 to 105 atoms): 61 to 200 s each on 16 vCPUs (AMD EPYC, Intel Xeon).", "rev-vdW-DF2 single point on a slab in our DFT code, with a search for lower electronic states, 3 runs (100 to 105 atoms): 84 to 791 s each on 16 vCPUs (AMD EPYC).", "a search for a fragment's poses with the learned potential PET-MAD (101 atoms): 114 s on 16 vCPUs (AMD EPYC).", "a search for a fragment's poses among spectators with the learned potential PET-MAD (105 atoms): 393 s on 16 vCPUs (Intel Xeon).", "r²SCAN+rVV10 single point on a slab in our DFT code, with a search for lower electronic states, 2 runs (100 to 105 atoms): 203 to 222 s each on 16 vCPUs (AMD EPYC).", "optB88-vdW single point on a slab in our DFT code, with a search for lower electronic states, 2 runs (100 to 105 atoms): 59 to 112 s each on 16 vCPUs (AMD EPYC, Intel Xeon).", "RPBE single point on a slab in our DFT code, with a search for lower electronic states, 2 runs (100 to 105 atoms): 48 to 55 s each on 16 vCPUs (AMD EPYC).", "rev-vdW-DF2 force constants of an adsorbate by finite differences in our DFT code (105 atoms): 3,084 s on 16 vCPUs (Intel Xeon)."]}